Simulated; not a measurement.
{"formula": "BaPtO3", "space_group": "P6_3mc", "property": "dielectric response", "method": {"name": "r²SCAN perturbation theory, at 0 K", "program": "dft", "known_error": "In our tests against measurements, in r²SCAN, electronic permittivities under 5, in transition metals' compounds, were typically 10% off (4 crystals), and static ones under 20 were 4% off (85, mostly measured at room temperature)."}, "notes": ["The indices and the reflectance, at normal incidence, hold well below the gap and above the vibrations, and the polarisability is by Clausius and Mossotti's relation. A single permittivity is a mean over directions, and the single index and the reflectance follow from the mean electronic permittivity. The principal indices are listed lowest first, and the birefringence is their spread.", "Tensors have x along a and y in the plane of a and b, and a Born tensor is that of the atom at its site's listed position, with a row for each direction of the field.", "The listed frequencies are harmonic, at Γ and transverse, with each degenerate set given once. Stability away from Γ wasn't calculated.", "The static permittivity is for a cell that keeps its shape, so it leaves out any part from a piezoelectric strain.", "The values leave out spin–orbit coupling.", "The remaining notes are on the crystal's structure and ground state.", "In our tests on compounds of Rh, Ir, Pd, Pt or Au with oxygen or a halogen, the gap in r²SCAN was typically 30 to 50% narrower than HSE06's, which may itself be too wide.", "With spin–orbit coupling a gap in r²SCAN is usually too narrow, so it needn't be nearer the real one than the gap without."], "caution": "Some of these results are doubtful; see the notes after them.", "structure": {"cell": {"a": 5.703, "c": 5.557}, "sites": [["Ba", "2b", "1/3", "2/3", 0], ["Pt", "2a", 0, 0, 0.1271], ["O", "6c", 0.1502, 0.8498, 0.3757]], "relaxed_in": "r²SCAN", "starting_structure": "a calculated one from the Alexandria database"}, "values": {"static_permittivity": 12.9, "electronic_permittivity": 4.69, "ionic_permittivity": 8.25, "refractive_index": 2.17, "principal_refractive_indices": [1.966, 1.966, 2.519], "birefringence": 0.553, "reflectance_below_the_gap": 0.136, "electronic_polarisability_Å3_per_formula_unit": 10.3, "static_permittivity_tensor": [[11.4, 0, 0], [0, 11.4, 0], [0, 0, 16.0]], "electronic_permittivity_tensor": [[3.86, 0, 0], [0, 3.86, 0], [0, 0, 6.34]], "born_charges_e": [{"site": "Ba", "mean": 2.94, "tensor": [[3.17, 0, 0], [0, 3.17, 0], [0, 0, 2.47]]}, {"site": "Pt", "mean": 2.58, "tensor": [[1.31, 0, 0], [0, 1.31, 0], [0, 0, 5.1]]}, {"site": "O", "mean": -1.84, "tensor": [[-1.74, 0.43, 0.2], [0.43, -1.24, -0.12], [0.16, -0.09, -2.53]]}], "infrared_active_frequencies_cm-1": [74, 104, 388, 480, 500, 555, 624], "permittivity_that_each_adds": [2.0, 4.33, 0.23, 1.2, 0.0, 0.48, 0.01], "other_optical_frequencies_cm-1": [79, 93, 101, 155, 281, 288, 330, 436, 518, 551, 600], "highest_polar_longitudinal_frequency_cm-1": 628}, "ground_state": {"method": "r²SCAN", "program": "dft", "energy_above_hull_meV_per_atom": 23, "magnetic_order": "none"}, "notes_on_the_results": {"notes": ["The k-mesh may be coarse for the vibrations. It wasn't refined further, since a small error in their forces would change the static permittivity by under 4%.", "Of the 8.25 that the ions add to the mean permittivity, 4.33 comes from the vibration at 104 cm⁻¹ (kinetic energy 64% Ba and 29% Pt), 2.00 from that at 74 cm⁻¹ (64% Ba and 30% Pt) and 1.20 from that at 480 cm⁻¹ (82% O and 18% Pt). The polar vibrations' mean frequency, weighted by what each adds and taken over inverse squares, is 103 cm⁻¹.", "The lowest optical vibration's kinetic energy is 64% Ba and 30% Pt, and the highest one's 100% O.", "The remaining notes are on the crystal's structure and ground state.", "The crystal lies 23 meV per atom above another structure of this formula, one built by analogy with a form of BaMnO₃, in space group P6_3cm."]}, "run_times": {"this_property": ["r²SCAN DFPT Γ-point phonons, permittivity and Born charges with their ground state (10 atoms, 5×5×5 k-mesh, further k-points of its own for the field's response): 20 s on 16 vCPUs (AMD EPYC)."]}}